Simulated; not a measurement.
{"what": "The least recoil energy that knocks Br off a surface, as in sputtering and in the ion step of plasma atomic layer etching", "surface": "bare Cu(110), then modified (added Br: 8 in the cell, or 11.2 per nm²)", "kick": "It's given to the Br atom, along the outward normal.", "series": "Other records change the material, its ending, the modifier, its coverage, the kicked atoms or the angle.", "method": "Born–Oppenheimer molecular dynamics in plane-wave PAW DFT, with r²SCAN in VASP, a cutoff of 400 eV and no dipole correction. It has a shifted 2×2 mesh, Gaussian smearing of 0.2 eV, whose free energy it follows, and the PAW files Br and Cu.", "search": "The kicked atoms are given one common velocity, and the rest start still, at 0 K. Velocity Verlet moves them on VASP's forces, with no thermostat and a time step that keeps each move under about 0.1 Å. As bonds stretch, the electrons are solved again from spin-polarised starts, and a lower state is taken. A trial near the threshold then goes back to about where that state became the lower. The energy that it still gains is added to the outward motion of the kicked atoms and their ligands. A trial ends once the leading atom has turned back, or has come clear, with whatever it carries, by 2.5 Å more than the covalent radii's sum and at least 4 Å, or by 0.8 Å less once it's over the whole slab and pulled by under 0.2 eV/Å. One that does neither in 1.6 ps or 700 steps, or that nears the slab's next image, counts as not leaving. One that is clear counts as leaving if it has energy to spare. That is its kinetic energy along the normal, less the binding that remains and the numerical drift of the total energy, of which a hot molecule, or one with atoms that weren't kicked, is charged only its rise's share. The binding comes from the slab and the fragment calculated apart, each neutral and as it stands. Kicks are tried until one that takes it off and one that doesn't lie within 6%. That assumes that a stronger kick never does less, which can fail where the atom runs into others or can take them with it. Where that seemed likely, a weaker kick was tried too.", "limits": "This is one site and one direction, and counts only the first flight. What leaves is taken to be neutral, and the electrons stay in their lowest state that was found. Their total spin is free to change, which a real flight may be too quick for, and would then cost more. There are no vibrations, which would spread the threshold, and no spin–orbit coupling, which would lower it for a heavy open-shell atom. It isn't the ion energy at which sputtering begins, since an ion passes on only part of its energy, and that has to be turned outwards.", "check_against_measurements": "Three thresholds in r²SCAN were checked against electron-beam damage. A threshold's largest part is the energy to free an atom, which was checked by 24 elements' cohesive energies, without zero-point or spin–orbit terms. In r²SCAN those are a mean of 0.36 eV (6%) off, and the differences between elements 0.51 eV (25%), of which 94% have the right sign. The three thresholds meet the marks that were set beforehand, but those differences miss theirs, of 20%, so a comparison between elemental solids is rough. Its bonds to other elements weren't checked.", "slab": "Cu₆₄Br₈, over 72 Å². The slab was cut from the bulk crystal, with 8 atomic layers. The lowest 3 are held at the bulk's places. The modified layer is the lowest, in r²SCAN+rVV10 in our DFT code, of those that learned potentials proposed after 12,358 trial structures. A plasma leaves a layer that is less ordered, and often thicker. Its lattice is r²SCAN+rVV10's, from our DFT code. Its free atoms were relaxed in r²SCAN in VASP, to a largest force of 0.04 eV/Å.", "threshold_in_r²SCAN": {"eV": 4.36, "between_eV": [4.214, 4.446], "found": "where the spare energy vanishes, by interpolation", "the_Br_leaves_just_above_it_as": "Br", "ratio_to_the_frozen_removal_energy": 1.18}, "the_kicked_atoms": {"about": "In r²SCAN, before the kick. Bonds are judged by distance, up to 1.25 times the covalent radii's sum, but none is counted between a compound's cations, and only one for an H on a non-metal. Bader's charges scatter by about 0.1 e between like atoms.", "kicked_mass_Da": 79.9, "depth_of_the_Br_under_the_highest_atom_Å": 0.0, "bonds_to_the_rest_Å": {"Br–Cu": [2.33, 2.34]}, "Bader_charges_e": {"the_kicked_Br": -0.47, "mean_of_the_atoms_that_hold_it": {"Cu": 0.59}}}, "frozen_removal_energy": {"about": "The energy to take the kicked atoms far away with every atom frozen, theirs and the slab's, as single points on the r²SCAN structure. The slab and the free atoms are each neutral, and each the lowest that a few starting spins led to. The other methods start from r²SCAN's electronic states, and only rVV10 has long-range dispersion. Nothing relaxes, so it's more than a desorption energy.", "eV": {"r²SCAN": 3.7, "r²SCAN+rVV10": 3.84, "PBEsol": 3.9, "RPBE": 3.1}, "the_methods": "agree that it costs energy", "spread_eV": 0.81, "spread_%_of_r²SCAN's": 21.8, "moments_in_r²SCAN_μB": {"free Br": 1, "the slab that is left": 0.0}}, "trials_in_r²SCAN": [{"kick_eV": 4.214, "outcome": "Br comes clear, but would fall back", "after_fs": 231, "steps_calculated": 53, "highest_rise_Å": 3.39, "kinetic_energy_along_the_normal_eV": 0.14, "binding_that_remains_eV": 0.43, "spare_eV": -0.22, "gained_by_changes_of_spin_state_eV": 0.04, "drift_of_the_total_energy_%_of_the_kick": -1.8}, {"kick_eV": 4.446, "outcome": "Br leaves", "after_fs": 188, "steps_calculated": 43, "highest_rise_Å": 3.44, "kinetic_energy_along_the_normal_eV": 0.43, "binding_that_remains_eV": 0.4, "spare_eV": 0.12, "drift_of_the_total_energy_%_of_the_kick": -1.9}, {"kick_eV": 5.486, "outcome": "Br leaves", "after_fs": 124, "steps_calculated": 38, "highest_rise_Å": 3.28, "kinetic_energy_along_the_normal_eV": 1.72, "binding_that_remains_eV": 0.37, "spare_eV": 1.36, "drift_of_the_total_energy_%_of_the_kick": -0.2}], "the_slowest_flight_that_left": {"about": "In r²SCAN, after the kick of 4.446 eV. The rise, the kinetic energy and the pull are along the normal, for the centre of mass of the kicked atoms with any ligands that hung on them, less any that have broken away. Their moment is that within the PAW spheres, which hold only part of it.", "columns": ["fs", "rise_Å", "kinetic_energy_eV", "the_cell's_potential_energy_eV", "pull_back_eV_per_Å", "moment_μB"], "rows": [[16.46, 0.53, 3.91, 0.51, 1.69, 0.0], [35.04, 1.06, 2.9, 1.42, 1.93, 0.0], [56.96, 1.59, 1.96, 2.21, 1.6, 0.0], [78.82, 2.02, 1.34, 2.72, 1.26, 0.0], [110.67, 2.53, 0.84, 3.11, 0.75, 0.3], [152.52, 3.06, 0.54, 3.29, 0.4, 0.4]], "hardest_pull_eV_per_Å": 1.96, "at_a_rise_of_Å": 0.97, "as_Br_comes_clear": {"angle_from_the_normal_deg": 27, "kinetic_energy_of_its_sideways_motion_eV": 0.11, "kinetic_energy_of_the_slab_eV": 0.51, "largest_move_of_an_atom_of_the_slab_Å": 0.75}}, "least_energy_of_a_particle_that_could_give_the_kick": {"about": "By the kinematics of one elastic head-on collision, from the r²SCAN threshold. They hold only for one direct hit from behind the atom, as by an electron that has crossed a thin foil, and aren't thresholds for a plasma's ions.", "an_ion_eV": {"He": 24.0, "Ne": 6.78, "Ar": 4.91, "Kr": 4.37, "Xe": 4.64}, "an_electron_keV": 140.0}, "tests_of_the_method": {"The frozen removal energy in r²SCAN on a Γ-centred 3×5 mesh": {"eV": 3.66, "difference_eV": -0.04, "difference_%": -1.2}}, "structure": {"about": "In Å, with atoms counted from 0.", "cell": [[10.07, 0.0, 0.0], [0.0, 7.121, 0.0], [0.0, 0.0, 27.7]], "symbols": ["Cu", "Cu", "Cu", "Cu", "Cu", "Cu", "Cu", "Cu", "Cu", "Cu", "Cu", "Cu", "Cu", "Cu", "Cu", "Cu", "Cu", "Cu", "Cu", "Cu", "Cu", "Cu", "Cu", "Cu", "Cu", "Cu", "Cu", "Cu", "Cu", "Cu", "Cu", "Cu", "Cu", "Cu", "Cu", "Cu", "Cu", "Cu", "Cu", "Cu", "Cu", "Cu", "Cu", "Cu", "Cu", "Cu", "Cu", "Cu", "Cu", "Cu", "Cu", "Cu", "Cu", "Cu", "Cu", "Cu", "Cu", "Cu", "Cu", "Cu", "Cu", "Cu", "Cu", "Cu", "Br", "Br", "Br", "Br", "Br", "Br", "Br", "Br"], "positions": [[1.259, 1.78, 2.0], [1.259, 5.34, 2.0], [3.776, 1.78, 2.0], [3.776, 5.34, 2.0], [6.294, 1.78, 2.0], [6.294, 5.34, 2.0], [8.811, 1.78, 2.0], [8.811, 5.34, 2.0], [2.518, 3.56, 3.259], [2.518, 0.0, 3.259], [5.035, 3.56, 3.259], [5.035, 0.0, 3.259], [7.552, 3.56, 3.259], [7.552, 0.0, 3.259], [0.0, 3.56, 3.259], [0.0, 0.0, 3.259], [3.776, 5.34, 4.518], [3.776, 1.78, 4.518], [6.294, 5.34, 4.518], [6.294, 1.78, 4.518], [8.811, 5.34, 4.518], [8.811, 1.78, 4.518], [1.259, 5.34, 4.518], [1.259, 1.78, 4.518], [5.033, 0.0, 5.812], [5.045, 3.56, 5.803], [7.544, 0.0, 5.792], [7.548, 3.56, 5.811], [-0.002, 0.0, 5.79], [-0.004, 3.56, 5.817], [2.514, 0.0, 5.8], [2.512, 3.56, 5.819], [6.288, 1.796, 7.11], [6.288, 5.325, 7.11], [8.8, 1.784, 7.084], [8.8, 5.337, 7.084], [1.256, 1.78, 7.075], [1.256, 5.341, 7.075], [3.769, 1.781, 7.055], [3.769, 5.34, 7.055], [7.555, 3.561, 8.41], [7.519, 0.0, 8.316], [-0.003, 3.561, 8.371], [-0.004, 0.0, 8.302], [2.508, 3.56, 8.38], [2.515, 0.0, 8.36], [4.995, 3.56, 8.357], [5.024, 0.0, 8.356], [8.779, 5.353, 9.61], [8.779, 1.768, 9.61], [1.245, 5.343, 9.593], [1.244, 1.778, 9.593], [3.756, 5.35, 9.607], [3.756, 1.771, 9.607], [6.288, 5.339, 9.626], [6.288, 1.782, 9.626], [0.752, 1.888, 14.452], [-0.03, 3.56, 10.814], [2.484, 0.001, 10.9], [2.456, 3.56, 10.891], [5.031, 0.0, 10.872], [4.95, 3.56, 10.882], [10.866, -1.886, 14.451], [7.582, 3.56, 10.99], [6.124, 5.356, 12.227], [12.524, 1.76, 12.602], [9.207, 3.558, 13.012], [-0.632, 0.0, 11.206], [2.463, -1.761, 12.601], [1.685, 3.551, 15.802], [-0.512, -0.014, 14.865], [6.122, 1.764, 12.227]], "held_atoms": [0, 1, 2, 3, 4, 5, 6, 7, 8, 9, 10, 11, 12, 13, 14, 15, 16, 17, 18, 19, 20, 21, 22, 23], "kicked_atoms": [69], "direction_of_the_kick": [0, 0, 1], "moves_of_over_0.2_Å_by_the_end_of_the_trial_at_4.446_eV": {"Cu 56": [-0.07, 0.29, 0.25], "Cu 58": [-0.02, 0.0, 0.25], "Cu 62": [-0.15, -0.33, 0.32], "Br 65": [0.03, 0.03, 0.22], "Br 66": [0.25, 0.0, 0.51], "Br 68": [0.01, -0.04, 0.22], "Br 69": [-0.74, 0.02, 3.44], "Br 70": [0.66, 0.01, 0.36]}}, "run_times": ["r²SCAN relaxation in VASP (72 atoms): 2,538 s on 32 vCPUs (AMD EPYC).", "single point in VASP (r²SCAN), 7 runs (71 to 72 atoms): 358 to 1,906 s each on 32 vCPUs (AMD EPYC, Intel Xeon).", "single points of a free atom or molecule in VASP, in several spin states (r²SCAN) (1 atoms): 54 s on 16 vCPUs (AMD EPYC).", "a leg of a r²SCAN trajectory in VASP, 7 runs (72 atoms): 2,640 to 7,809 s each on 32 vCPUs (AMD EPYC).", "single points in VASP (r²SCAN, r²SCAN+rVV10, PBEsol, RPBE), 2 runs (71 to 72 atoms): 500 to 525 s each on 32 vCPUs (AMD EPYC).", "single points of a free atom or molecule in VASP, in several spin states (r²SCAN, r²SCAN+rVV10, PBEsol, RPBE) (1 atoms): 83 s on 16 vCPUs (AMD EPYC).", "r²SCAN single point in VASP, with Bader's charges by critic2 (72 atoms): 338 s on 32 vCPUs (AMD EPYC)."]}